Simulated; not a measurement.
{"formula": "NbPtCu", "space_group": "P-6m2", "property": "electric field gradients and quadrupole couplings", "method": {"name": "r²SCAN", "program": "dft", "known_error": "These runs use's own PAW data, which differ from the ground state's."}, "notes": ["The gradients are for atoms at rest. Vzz is the tensor's principal value of largest size. A coupling is the size of eQVzz/h, for the isotope's tabulated quadrupole moment Q (Stone, IAEA, INDC(NDS)-0833, 2021).", "Spin–orbit coupling is left out, which can move the gradients at and beside Pt. In our tests it moved some heavy elements' by next to nothing, and Bi's in Bi₂Se₃ by over half.", "We haven't compared a gradient at Pt with measurement, so the known error doesn't cover it."], "caution": "Some of these results are doubtful; see the notes after them.", "structure": {"cell": {"a": 4.346, "c": 2.72}, "sites": [["Nb", "1a", 0, 0, 0], ["Pt", "1d", "1/3", "2/3", 0.5], ["Cu", "1f", "2/3", "1/3", 0.5]], "relaxed_in": "r²SCAN", "starting_structure": "a calculated one from the Alexandria database"}, "values": {"sites": {"Nb": {"Vzz_1e21_V_per_m2": 1.26, "asymmetry": 0.0, "isotope": "93Nb", "quadrupole_coupling_size_MHz": 9.76, "highest_NQR_line_MHz": 1.63}, "Pt": {"Vzz_1e21_V_per_m2": 2.31, "asymmetry": 0.0, "Vzz_axis": "along c (towards a neighbouring Pt)"}, "Cu": {"Vzz_1e21_V_per_m2": 5.26, "asymmetry": 0.0, "isotope": "63Cu", "quadrupole_coupling_size_MHz": 28.0, "highest_NQR_line_MHz": 14.0}}}, "ground_state": {"method": "r²SCAN", "program": "dft", "energy_above_hull_meV_per_atom": 47, "magnetic_order": "none"}, "notes_on_the_results": {"notes": ["By Löwdin's projections in the DFT code, Pt's d orbitals hold 8.91 electrons, and dxy + dx²−y² − (dxz + dyz)/2 − dz² is +0.01, with z along the axis of Vzz. These counts move charge from anions to cations, so they compare only between sites with like neighbours, and to about 0.03 electron. A positive imbalance makes Vzz more positive, but uneven p orbitals, which aren't counted, often outweigh it.", "The gradient at Pt is what is left of large parts that cancel.", "At Nb and Cu, a coarser mesh of k-points may change the gradient by up to a quarter, or by 0.04 × 10²¹ V/m² where it is small."]}, "run_times": {"this_property": ["r²SCAN single point with electric field gradients (3 atoms, 27,716 k-points): 53 s on 4 vCPUs (Intel Xeon).", "r²SCAN single point with electric field gradients on a coarser k-mesh as a check (3 atoms, 10,830 k-points): 18 s on 4 vCPUs (Intel Xeon).", "r²SCAN single point (3 atoms, 5,400 k-points): 23 s on 4 vCPUs (AMD EPYC).", "Together these used 6.3 vCPU-minutes."]}}